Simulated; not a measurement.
{"series": "A radical breaks one of a surface atom's bonds (the etchant: X; the surface: Si(100)-(2×1), with one X on each dimer atom; the site: 1; the bond: to *Si (a back bond); the atom's end groups: X; the atom's bonds to the solid: 3; the atom that the radical attacks: the reacting one)", "what_changes": "the halogen X", "about": "These values are gathered from the members' own records, and the series may have further members that aren't given here. A pair of members is compared in the methods that have both. The methods disagree on it if two put it in opposite orders, each by more than any stated margin, and it's otherwise too close to tell if one is within that margin. Signs are counted likewise. A percentage is null where the mean size is within the margin. Agreement between methods doesn't show that they're right.", "quantities": [{"quantity": "the reaction energy, in eV", "methods_and_checks": [{"for": ["F", "Cl"], "about": "Plane-wave PAW DFT on slabs in the DFT code, with no zero-point terms. A learned potential proposed the structures, r²SCAN+rVV10 converged them, and any other method is a single point on those. For five abstractions of H from silanes and germane by H or Br atoms in the gas, whose measured activation energies are 0.03 to 0.22 eV, r²SCAN+rVV10 and HSE06-D3(BJ) gave no barrier, and CCSD(T) on r²SCAN+rVV10's paths was 67% too low, so all missed our mark. The highest step of one atom's removal didn't predict the measured activation energies of eight whole etches of Si and SiO₂, and missed our mark. Three of those, all by halogens or their atoms, had a stage for which no path to a stable product was found, and the other five were off by 0.8 eV on average (about 80%). RPBE has no dispersion term, so can put a state that dispersion binds, as it does a large adsorbed molecule, far too high. The methods' agreement is therefore also counted without it. A value “on a cluster” is a hybrid's on the slab, corrected to the named method on a cluster that is cut from it, and so isn't independent of that hybrid's."}, {"for": ["I"], "about": "Plane-wave PAW DFT on slabs in the DFT code, with no zero-point terms. A learned potential proposed the structures, r²SCAN+rVV10 converged them, and any other method is a single point on those. For five abstractions of H from silanes and germane by H or Br atoms in the gas, whose measured activation energies are 0.03 to 0.22 eV, r²SCAN+rVV10 and HSE06-D3(BJ) gave no barrier, and CCSD(T) on r²SCAN+rVV10's paths was 67% too low, so all missed our mark. The highest step of one atom's removal didn't predict the measured activation energies of eight whole etches of Si and SiO₂, and missed our mark. Three of those, all by halogens or their atoms, had a stage for which no path to a stable product was found, and the other five were off by 0.8 eV on average (about 80%). RPBE has no dispersion term, so can put a state that dispersion binds, as it does a large adsorbed molecule, far too high. The methods' agreement is therefore also counted without it."}], "members": [{"member": "F", "note": "Its own record lists a doubt. A search for the etchant's first reaction there has a record of its own.", "r²SCAN+rVV10": -3.74, "CCSD(T) on a cluster": -3.53, "HSE06-D3(BJ)": -3.48, "rev-vdW-DF2": -3.83, "RPBE": -3.32, "ωB97M-V on a cluster": -3.59}, {"member": "Cl", "note": "Its own record lists a doubt.", "r²SCAN+rVV10": -1.44, "CCSD(T) on a cluster": -1.16, "HSE06-D3(BJ)": -1.37, "rev-vdW-DF2": -1.44, "RPBE": -0.69, "ωB97M-V on a cluster": -1.34}, {"member": "I", "note": "Its own record lists a doubt. Its layer is crowded, and the value includes that strain or its relief. It's to the lowest product found, which is at another bond or site than the path. The lowest product also has Si48–I73 formed, which its energy includes.", "r²SCAN+rVV10": 0.8, "HSE06-D3(BJ)": 0.54, "rev-vdW-DF2": 0.62, "RPBE": 1.68}], "agreement": {"margin": 0.03, "all methods but CCSD(T) on a cluster and RPBE and ωB97M-V on a cluster": {"on_each_member's_sign": {"agree": 3, "disagree": 0}, "on_each_pair's_order": {"agree": 3, "disagree": 0}}, "all methods": {"on_each_member's_sign": {"agree": 3, "disagree": 0}, "on_each_pair's_order": {"agree": 3, "disagree": 0}}, "HSE06-D3(BJ) against r²SCAN+rVV10": {"on_each_member's_sign": {"agree": 3, "disagree": 0}, "on_each_pair's_order": {"agree": 3, "disagree": 0}, "mean_difference": 0.0233, "mean_absolute_difference_as_percent_of_the_mean_size": 9.9, "mean_absolute_difference_in_changes_between_members_as_percent_of_their_mean_size": 11.5}, "rev-vdW-DF2 against r²SCAN+rVV10": {"on_each_member's_sign": {"agree": 3, "disagree": 0}, "on_each_pair's_order": {"agree": 3, "disagree": 0}, "mean_difference": -0.09, "mean_absolute_difference_as_percent_of_the_mean_size": 4.5, "mean_absolute_difference_in_changes_between_members_as_percent_of_their_mean_size": 4.0}, "RPBE against r²SCAN+rVV10": {"on_each_member's_sign": {"agree": 3, "disagree": 0}, "on_each_pair's_order": {"agree": 3, "disagree": 0}, "mean_difference": 0.683, "mean_absolute_difference_as_percent_of_the_mean_size": 34.3, "mean_absolute_difference_in_changes_between_members_as_percent_of_their_mean_size": 10.1}, "CCSD(T) on a cluster against r²SCAN+rVV10": {"on_each_member's_sign": {"agree": 2, "disagree": 0}, "on_each_pair's_order": {"agree": 1, "disagree": 0}, "mean_difference": 0.245, "mean_absolute_difference_as_percent_of_the_mean_size": 9.5, "mean_absolute_difference_in_changes_between_members_as_percent_of_their_mean_size": 3.0}, "ωB97M-V on a cluster against r²SCAN+rVV10": {"on_each_member's_sign": {"agree": 2, "disagree": 0}, "on_each_pair's_order": {"agree": 1, "disagree": 0}, "mean_difference": 0.125, "mean_absolute_difference_as_percent_of_the_mean_size": 4.8, "mean_absolute_difference_in_changes_between_members_as_percent_of_their_mean_size": 2.2}}}, {"quantity": "the adsorption energy, in eV", "methods_and_checks": [{"for": ["Cl", "Br"], "about": "Plane-wave PAW DFT on slabs in the DFT code, with no zero-point terms. A learned potential proposed the structures, r²SCAN+rVV10 converged them, and any other method is a single point on those. For five abstractions of H from silanes and germane by H or Br atoms in the gas, whose measured activation energies are 0.03 to 0.22 eV, r²SCAN+rVV10 and HSE06-D3(BJ) gave no barrier, and CCSD(T) on r²SCAN+rVV10's paths was 67% too low, so all missed our mark. The highest step of one atom's removal didn't predict the measured activation energies of eight whole etches of Si and SiO₂, and missed our mark. Three of those, all by halogens or their atoms, had a stage for which no path to a stable product was found, and the other five were off by 0.8 eV on average (about 80%). RPBE has no dispersion term, so can put a state that dispersion binds, as it does a large adsorbed molecule, far too high. The methods' agreement is therefore also counted without it. A value “on a cluster” is a hybrid's on the slab, corrected to the named method on a cluster that is cut from it, and so isn't independent of that hybrid's."}, {"for": ["I"], "about": "Plane-wave PAW DFT on slabs in the DFT code, with no zero-point terms. A learned potential proposed the structures, r²SCAN+rVV10 converged them, and any other method is a single point on those. For five abstractions of H from silanes and germane by H or Br atoms in the gas, whose measured activation energies are 0.03 to 0.22 eV, r²SCAN+rVV10 and HSE06-D3(BJ) gave no barrier, and CCSD(T) on r²SCAN+rVV10's paths was 67% too low, so all missed our mark. The highest step of one atom's removal didn't predict the measured activation energies of eight whole etches of Si and SiO₂, and missed our mark. Three of those, all by halogens or their atoms, had a stage for which no path to a stable product was found, and the other five were off by 0.8 eV on average (about 80%). RPBE has no dispersion term, so can put a state that dispersion binds, as it does a large adsorbed molecule, far too high. The methods' agreement is therefore also counted without it."}], "members": [{"member": "Cl", "note": "Its own record lists a doubt.", "r²SCAN+rVV10": -0.26, "CCSD(T) on a cluster": -0.11, "rev-vdW-DF2": -0.4, "ωB97M-V on a cluster": -0.11}, {"member": "Br", "note": "Its own record lists a doubt.", "r²SCAN+rVV10": -0.37, "HSE06-D3(BJ)": -0.3, "rev-vdW-DF2": -0.46, "RPBE": -0.12, "ωB97M-V on a cluster": -0.25}, {"member": "I", "note": "Its own record lists a doubt. Its layer is crowded, and the value includes that strain or its relief.", "r²SCAN+rVV10": -0.55, "HSE06-D3(BJ)": -0.55, "rev-vdW-DF2": -0.63, "RPBE": -0.26}]}]}